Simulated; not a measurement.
{"formula": "BaAg2SnTeSe3", "space_group": "P1", "property": "surface energy and band edges", "of": {"face": "(1 -1 0)", "terminations": ["half a plane of Se, with Ag at 0.36 Å beneath it as cut", "half a plane of Se, with BaSnTeSe at 2.08 Å, Se at 4.16 Å and Ag at 4.59 Å beneath it as cut"]}, "method": {"name": "r²SCAN+rVV10 on a slab", "program": "dft"}, "notes": ["The cut leaves half of one plane on each side, and a face that ends in a whole plane can have very different values.", "The cut breaks 4.4 Ag–Se (2.61 to 3.06 Å), 4.4 Ba–Se (3.42 Å), 2.2 Ag–Te (2.69 Å) and 1.1 Sn–Se (2.54 Å) bonds per nm², for the two new faces together.", "The slab's two sides differ, so its energy and stress are their means, and any pair of numbers is in the order of the terminations.", "The slab is bare and stoichiometric. A learned potential (PET-OMat) chose its cut.", "The values leave out spin–orbit coupling.", "The remaining notes are on the crystal's structure and ground state.", "r²SCAN+rVV10 puts Cu's and Ag's filled d levels too high, so such a compound's gap is typically 0.6 to 1.1 eV too narrow, and can close."], "caution": "Some of these results are doubtful; see the notes after them.", "values": {"mean_surface_energy_J_per_m2": null, "ionisation_energy_eV": null, "electron_affinity_eV": null}, "structure": {"cell": {"a": 6.677, "b": 6.653, "c": 6.817, "alpha": 114.74, "beta": 111.59, "gamma": 101.14}, "sites": [["Ag", "1a", 0, 0, 0], ["Ag", "1a", 0.3322, 0.3687, -0.0003], ["Ba", "1a", 0.6723, 0.1804, 0.4763], ["Sn", "1a", 0.1966, 0.7089, 0.5165], ["Te", "1a", 0.8056, 0.3228, 0.0826], ["Se", "1a", 0.1681, 0.0848, 0.5194], ["Se", "1a", 0.2069, 0.7188, 0.8975], ["Se", "1a", 0.554, 0.6612, 0.4856]], "relaxed_in": "r²SCAN+rVV10", "starting_structure": "a calculated one from the Open Quantum Materials Database", "slab": {"atoms": 64, "thickness_A": 20.6, "surface_cell": {"a": 6.82, "b": 13.67, "gamma": 103.3}}}, "ground_state": {"method": "r²SCAN+rVV10", "program": "dft", "energy_above_hull_meV_per_atom": 27, "magnetic_order": "none"}, "notes_on_the_results": {"notes": ["As cut, the slab has an electric field inside, from a polar cut or from charge that passes between its sides, and it wasn't relaxed. Another termination of this face needn't have one. Such a field tilts a slab's levels, and makes its energy depend on its thickness. So its figures are unreliable, and none is given as a value."], "on_the_method": {"known_error": "None applies, since it gives no value."}}, "run_times": {"this_property": ["The learned potential PET-OMat, first guess at the structure, which DFT may not use (8 atoms): 8 s on 4 vCPUs (Intel Xeon).", "The learned potential PET-OMat, screening and relaxations of candidate slabs, 6 runs (at most 128 atoms): from 54 s (1 face) to 2.6 min (13 faces) on 16 vCPUs, summing to 8.0 min.", "r²SCAN+rVV10 single point, 27 runs: from 9 s (8 atoms, 128 k-points) to 5.5 min (64 atoms, 32 k-points, cell with vacuum) on 16 vCPUs, summing to 39 min.", "r²SCAN+rVV10 relaxation in a fixed cell, 4 runs (cell with vacuum): from 34 s (24 atoms, 9 k-points, 6 steps) to 14 min (64 atoms, 8 k-points, 12 steps) on 16 vCPUs, summing to 18 min.", "r²SCAN+rVV10 single point with band energies, 2 runs (cell with vacuum): 2.1 min (40 atoms, 16 k-points, bands at 20 k-points) and 5.1 min (64 atoms, 15 k-points, bands at 17 k-points) on 16 vCPUs (Intel Xeon).", "r²SCAN+rVV10 single point with band energies, 2 runs (8 atoms, bands at 1 k-point): 20 s (4×4×4 k-mesh) and 27 s (100 k-points) on 4 vCPUs (Intel Xeon).", "HSE06 single point with band energies (8 atoms, 4×4×4 k-mesh, bands at 2 k-points): 41 s on 16 vCPUs (AMD EPYC).", "HSE06 single point, 3 runs: from 27 s (8 atoms, 4×4×4 k-mesh) to 8.6 min (48 atoms, 6 k-points, cell with vacuum) on 16 vCPUs (AMD EPYC), summing to 10 min.", "Together these used 22 vCPU-hours.", "These runs were for 8 cuts of its faces together."]}}